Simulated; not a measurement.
{"property": "formation energy and charge levels of a defect in a 2D semiconductor or insulator", "host": "monolayer WSSe (Janus 2H)", "formula": "WSSe", "defect": "an interstitial of W inside the layer", "symbol": "W_i", "series": ["Interstitials in monolayer WSSe, with what is put in changing", "Monolayers with W as an interstitial, with the host changing"], "method": "Plane-wave PAW DFT in our DFT code, on a free-standing monolayer that repeats only in its plane, with no symmetry and no vibrations. r²SCAN+rVV10 made 97 rough relaxations in a cell of 48 sites at one k-point, from different sites, remade bonds, random moves and net spins, and from the lowest neutral shapes among 120 relaxations in the learned potential PET-MAD and in another. r²SCAN+rVV10 relaxed the lowest few at each charge in the main cell of 108 sites at Γ, and HSE06, which has no dispersion here, relaxed the lowest few of those, and each charge's shape at the next. r²SCAN+rVV10 also tried HSE06's lowest. rev-vdW-DF2 relaxed only r²SCAN+rVV10's lowest, or failing that HSE06's. Each of these three functionals has its own lattice, which is held. Forces were brought under 0.025 eV/Å. The charges from −2 to +2 were tried. The screened hybrid is a single point on HSE06's structure. It is r²SCAN with a share of exact exchange that follows the sheet's calculated screening, from 7% at short range to 100% at long range. Spin–orbit coupling is only in the values that name it, which are single points with any moment along the normal. Each listed charge's lowest state in the main cell was tested by our DFT code's search for lower electronic states. A charged cell is corrected to a lone defect by our own form of the dielectric-slab correction (after Komsa and others, Phys. Rev. X 4, 031044), with r²SCAN+rVV10's static polarisabilities and the far atoms' potentials.", "lab_check_and_known_error": "This kind missed its lab check for levels, sites and ionisation energies, and passed it for the type of doping. The levels were measured by tunnelling in Mo and W dichalcogenides on substrates, while these sheets are free, and are themselves uncertain by 0.1 to 0.35 eV. With spin–orbit shifts added, HSE06's one-electron levels missed 21 measured depths by 0.30 eV on average (14% of the gap, against a mark of 10%), mostly by being shallower, and ordered 87% of clearly different pairs rightly. Its charge transition levels missed 12 by 0.29 eV (15%), the screened hybrid's by 0.27 (14%), and both ordered only 55% rightly. HSE06 had the measured type of doping in 24 of 26 cases, and the site, shape or spin in 10 of 14, some of them measured on thicker crystals, and two hosts' ionisation energies missed by 3% on average. Before doubtful measurements were set aside those were 25 of 29, 10 of 15 and, for three hosts, 6%. No formation energy was checked against a measurement. In r²SCAN+rVV10, and mostly in Mo and W dichalcogenides, a cell about twice as large moved formation energies and levels by 0.02 eV on average (under 1% of the mean energy or gap), though a shallow carrier's can move by 0.2. In that functional VASP repeated 49 formation energies to 0.02 eV on average (0.7% of their mean size), and 99 levels to under 0.01 eV (0.3% of the gap). In 59 cases from across this kind, a search with three times the starts found an HSE06 state that was over 0.1 eV lower (4% of a typical gap) at 10 of 195 charges, by up to 0.85 eV, though at none in a Mo or W dichalcogenide.", "definitions": "A defect counts as named while its guests stay near their sites and no other atom leaves its own by most of a bond. Other defects of the same atoms, such as swaps, weren't searched in full. Charge transition levels are thermodynamic, between the lowest shapes and spins found at each charge, and include the weakly screened energy of charging a sheet in vacuum. Of the band gaps, only the screened hybrid's and G₀W₀'s have that energy too, so a level just beyond another method's edge (a negative depth) can be inside a free sheet's gap. The screened hybrid's depths can be a few tenths of an eV too large, as its gap is mostly wider than G₀W₀'s and lacks spin–orbit coupling. A substrate or a dielectric would narrow the gap, and make donors and acceptors shallower. A carrier spreads over the cell if its mean weight on the outer half of the atoms is over 60% of that on all. A charge that is only such a carrier isn't counted, and a method that doesn't hold a charge has no value for its levels. A defect that is positive at mid-gap acts as a donor, and one that is negative as an acceptor, while a neutral one may still be a deep trap. There two charges are given where a level lies within 0.1 eV, and a neutral defect's spread carrier counts as given up. The screening length is 2π times the in-plane polarisability. One-electron levels are Kohn–Sham eigenvalues above that method's valence band, aligned by the far atoms with no charge correction. They're among the ten bands on either side of the last filled one, less those that spread over the cell. Without spin or spin–orbit coupling each holds two electrons. HSE06's solid reservoirs have r²SCAN+rVV10's cells, which are scaled to its own minimum unless they hold layers, chains or molecules. In a limit that is rich in one of the host's elements, the monolayer sets the other's, and no further compound is considered. A method in which the monolayer is unstable against its elements has no such limits. Heights count from the bent sheet, and nearest atoms are in Å from the defect's middle, with z along the normal. Moments are Hirshfeld's. A small v is a vacancy.", "notes": ["In HSE06 and r²SCAN+rVV10 neutral W_i is metastable, since the same atoms are lower as another defect, which is described at the end. No barrier between them was calculated, and no other neutral value is of that form.", "In HSE06 the level to the charge +2 lies well inside the valence band, and isn't listed.", "At the charge -1 the atoms ended in HSE06 as another defect than when neutral, or didn't settle, so the levels and the stable charges leave it out.", "In HSE06 the charge +1 is stable over less than 0.15 eV, which is within the method's error."], "host_values": {"vacuum": "Energies count from the mean of the two faces' vacuum levels. In HSE06 that of the S face, at positive z, lies 0.74 eV above the Se face's.", "lattice_constants_Å": {"HSE06": [3.222], "r²SCAN+rVV10": [3.234], "rev-vdW-DF2": [3.238]}, "bonds_in_HSE06_Å": {"W–S": [2.41], "W–Se": [2.52]}, "band_gap_eV": {"HSE06": 2.24, "screened hybrid": 2.76, "r²SCAN+rVV10": 1.85, "rev-vdW-DF2": 1.74, "r²SCAN+rVV10 with spin–orbit coupling": 1.58, "G₀W₀ from r²SCAN, on HSE06's structure": 2.54}, "valence_band_from_the_vacuum_eV": {"HSE06": -5.82, "screened hybrid": -6.12, "r²SCAN+rVV10": -5.67, "rev-vdW-DF2": -5.64, "r²SCAN+rVV10 with spin–orbit coupling": -5.43}, "static_screening_length_in_r²SCAN+rVV10_Å": 41.2, "formation_energy_eV_per_formula_unit": {"HSE06": -2.31, "r²SCAN+rVV10": -2.05, "rev-vdW-DF2": -1.95}}, "formation_energy_when_neutral_eV": {"caution": "Some of these results are doubtful; see the notes after them.", "from bcc W": {"HSE06": 6.06, "r²SCAN+rVV10": 5.95, "rev-vdW-DF2": 5.67}, "notes_on_the_results": {"caution": ["At the charge 0 the same atoms were 2.0 eV lower as another defect, in HSE06, which isn't counted."]}}, "energy_released_as_the_free_neutral_atom_joins_the_sheet_eV": {"HSE06": 1.6, "r²SCAN+rVV10": 2.4, "rev-vdW-DF2": 3.06}, "charge_with_the_Fermi_level_at_mid_gap": {}, "charges_stable_within_the_gap": {"HSE06": [1, 0], "screened hybrid": [1, 0, -2]}, "charge_transition_levels": [{"transition": "(+1/0)", "caution": "Some of these results are doubtful; see the notes after them.", "from_the_vacuum_eV": {"HSE06": -5.69, "screened hybrid": -5.68, "r²SCAN+rVV10": -5.65, "rev-vdW-DF2": -5.68, "r²SCAN+rVV10 with spin–orbit coupling": -5.55}, "above_the_valence_band_eV": {"HSE06": 0.13, "screened hybrid": 0.44, "r²SCAN+rVV10": 0.01, "rev-vdW-DF2": -0.04, "r²SCAN+rVV10 with spin–orbit coupling": -0.12}, "below_the_conduction_band_eV": {"HSE06": 2.11, "screened hybrid": 2.32, "r²SCAN+rVV10": 1.84, "rev-vdW-DF2": 1.78, "r²SCAN+rVV10 with spin–orbit coupling": 1.7}, "notes_on_the_results": {"caution": ["At the charge 0 the same atoms were 2.0 eV lower as another defect, in HSE06, which isn't counted."]}}, {"transition": "(0/-2)", "caution": "Some of these results are doubtful; see the notes after them.", "from_the_vacuum_eV": {"HSE06": -3.54, "screened hybrid": -3.53, "r²SCAN+rVV10": -3.57, "rev-vdW-DF2": -3.67, "r²SCAN+rVV10 with spin–orbit coupling": -3.59}, "above_the_valence_band_eV": {"HSE06": 2.27, "screened hybrid": 2.58, "r²SCAN+rVV10": 2.09, "rev-vdW-DF2": 1.97, "r²SCAN+rVV10 with spin–orbit coupling": 1.84}, "below_the_conduction_band_eV": {"HSE06": -0.03, "screened hybrid": 0.18, "r²SCAN+rVV10": -0.24, "rev-vdW-DF2": -0.22, "r²SCAN+rVV10 with spin–orbit coupling": -0.26}, "notes_on_the_results": {"caution": ["At the charge 0 the same atoms were 2.0 eV lower as another defect, in HSE06, which isn't counted. At the charge -2 the same atoms were 1.4 eV lower as another defect, in r²SCAN+rVV10's rough search, which isn't counted. The charge -1 is left out, and may be lower than both at this level, which therefore doesn't show a negative U."]}}], "agreement_of_the_methods": "HSE06, r²SCAN+rVV10 and rev-vdW-DF2 agree on the sign of the formation energy from the elements, and span 0.39 eV, or 6% of the largest. From the vacuum, the 4 functionals' (+1/0) levels span 0.04 eV, or 2% of HSE06's gap. From the vacuum, the 4 functionals' (0/-2) levels span 0.14 eV, or 6% of HSE06's gap.", "states": [{"charge": 1, "method": "HSE06", "net_spin_μB": 1, "structure": "One W lies 1.43 Å from the sheet's middle plane, in line with a site of W along the normal, with 7 W at 2.28, 3.46 (×2), 3.49 (×2) and 3.53 (×2) Å and 3 S at 2.29 Å. Of the host's atoms, these have drawn apart: S–W from 2.41 to 3.51 Å and S–W from 2.41 to 3.59 Å (×2).", "largest_moments_μB": ["W 0.17", "W 0.15", "W 0.12", "W 0.12", "W 0.05", "W 0.05"], "Bader_charges_e": ["W +1.13"], "one_electron_levels_in_the_gap_eV": {"HSE06": ["0.15 (×2): up, filled, 72% on W, 15% on Se, 14% on S", "1.82: up, empty, 72% on W, 15% on S, 13% on Se", "1.89: up, empty, 72% on W, 16% on S, 12% on Se", "0.07: down, filled, 62% on W, 22% on Se, 17% on S", "0.18: down, filled, 72% on W, 15% on Se, 13% on S", "0.67: down, empty, 70% on W, 15% on S, 15% on Se", "1.96: down, empty, 72% on W, 16% on S, 12% on Se", "2.10: down, empty, 70% on W, 16% on S, 14% on Se"], "r²SCAN+rVV10 with spin–orbit coupling": ["0.01: filled", "0.14: filled", "0.25: empty", "1.25: empty", "1.35 (×2): empty", "1.45: empty"]}, "charge_correction_eV": 0.78, "nearest_atoms": ["W 0.00 0.00 1.37", "W 0.00 0.05 -0.91", "S 0.00 2.24 1.83", "S 1.95 -1.08 1.89", "S -1.95 -1.08 1.89", "W -1.69 -2.74 0.10", "W 1.69 -2.74 0.10", "W 3.24 0.02 0.08", "W -3.24 0.03 0.08", "W -1.62 2.87 0.08", "W 1.62 2.87 0.08", "S 0.00 -3.66 1.57", "S 3.24 1.91 1.58", "S -3.24 1.91 1.58", "Se 1.89 -1.06 -1.86", "Se -1.89 -1.06 -1.86"], "next_states_found": [{"higher_by_eV": {"HSE06": 0.79}, "net_spin_μB": 1, "structure": "One W lies 0.21 Å from the sheet's middle plane, in a hollow, with 3 S at 2.41 (×2) and 2.46 Å, 6 W at 2.44 (×3), 3.75 (×2) and 3.87 Å and 3 Se at 2.54 (×2) and 2.56 Å. Of the host's atoms, these have drawn together: W–W from 3.22 to 2.81 Å (×2) and W–W from 3.22 to 2.87 Å (×2). Of the host's atoms, these have drawn apart: S–W from 2.41 to 3.00 Å and S–W from 2.41 to 3.01 Å."}]}, {"charge": 0, "method": "HSE06", "net_spin_μB": 0, "structure": "One W lies 1.38 Å from the sheet's middle plane, in line with a site of W along the normal, with 7 W at 2.25 and 3.48 (×6) Å and 3 S at 2.30 Å. Of the host's atoms, these have drawn apart: S–W from 2.41 to 3.57 Å (×3).", "Bader_charges_e": ["W +1.09"], "one_electron_levels_in_the_gap_eV": {"HSE06": ["0.26: filled, 60% on W, 22% on Se, 18% on S", "0.33 (×2): filled, 71% on W, 15% on Se, 14% on S"], "r²SCAN+rVV10 with spin–orbit coupling": ["0.00 (×2): filled", "0.09 (×2): filled", "0.25 (×2): filled", "1.49 (×2): empty", "1.56 (×2): empty"]}, "nearest_atoms": ["W 0.00 0.00 1.30", "W 0.00 0.00 -0.95", "S 1.93 -1.12 1.85", "S 0.00 2.23 1.85", "S -1.93 -1.11 1.85", "W 3.26 -0.04 0.07", "W 1.59 2.84 0.08", "W 1.66 -2.80 0.07", "W -1.60 2.84 0.08", "W -1.66 -2.80 0.07", "W -3.26 -0.04 0.07", "S 3.22 1.86 1.57", "S 0.00 -3.72 1.57", "S -3.22 1.86 1.57", "Se 0.00 2.21 -1.86", "Se 1.91 -1.10 -1.86", "Se -1.91 -1.10 -1.86"]}, {"charge": -2, "method": "HSE06", "net_spin_μB": 0, "structure": "One W lies 1.45 Å from the sheet's middle plane, in a hollow, with 5 W at 2.28, 2.78 (×2) and 3.70 (×2) Å and 4 S at 2.31 (×2), 2.60 and 3.08 Å. Of the host's atoms, these have drawn apart: S–W from 2.41 to 3.58 Å (×2). The sheet bends by 0.2 Å across the cell.", "Bader_charges_e": ["W +0.84"], "one_electron_levels_in_the_gap_eV": {"HSE06": ["0.11: filled, 70% on W, 17% on Se, 13% on S", "0.45 (×2): filled, 63% on W, 26% on Se, 11% on S", "0.70: filled, 63% on W, 20% on S, 18% on Se", "1.03: filled, 65% on W, 20% on S, 15% on Se"], "r²SCAN+rVV10 with spin–orbit coupling": ["0.25 (×2): filled", "0.32 (×2): filled", "0.51 (×2): filled", "0.87 (×2): filled"]}, "charge_correction_eV": 3.06, "nearest_atoms": ["W 0.00 0.00 1.54", "W 0.00 1.48 -0.19", "S -2.23 -0.05 2.15", "S 2.23 -0.05 2.15", "S 0.00 -2.58 1.85", "W -1.84 -1.75 0.41", "W 1.84 -1.75 0.41", "S 0.00 3.08 1.54", "Se -1.67 0.10 -1.41", "Se 1.67 0.10 -1.41", "W 3.28 1.09 0.22", "W -3.28 1.09 0.22", "Se 0.00 -2.49 -1.26"]}], "lowest_neutral_shapes_of_the_search": [{"method": "r²SCAN+rVV10, roughly, in the small cell", "above_the_lowest_eV": 0.0, "net_spin_μB": 0, "structure": "One W lies 1.40 Å from the sheet's middle plane, in line with a site of W along the normal, with 7 W at 2.26, 3.47 (×4) and 3.49 (×2) Å and 3 S at 2.29 Å. Of the host's atoms, these have drawn apart: S–W from 2.41 to 3.58 Å (×2) and S–W from 2.41 to 3.59 Å."}, {"method": "r²SCAN+rVV10, roughly, in the small cell", "above_the_lowest_eV": 1.34, "net_spin_μB": 0, "structure": "One W lies 0.10 Å from the sheet's middle plane, in a hollow, with 3 S at 2.37, 2.48 and 2.59 Å, 3 Se at 2.47, 2.57 and 2.70 Å and 5 W at 2.48, 2.51, 2.56, 3.62 and 3.81 Å. One W lies 0.10 Å from the sheet's middle plane, in a hollow, with 3 S at 2.37, 2.48 and 2.59 Å, 3 Se at 2.47, 2.57 and 2.70 Å and 5 W at 2.48, 2.51, 2.56, 3.62 and 3.81 Å. A site of W is empty, and around it S–S is 3.44 and 3.62 (×2) Å, against 3.23 Å in the perfect sheet, S–Se is 3.25 (×2) and 3.31 Å, against 3.23 Å in the perfect sheet and Se–Se is 3.31 and 3.54 (×2) Å, against 3.23 Å in the perfect sheet. Of the host's atoms, these have drawn together: W–W from 3.23 to 2.87 Å (×2)."}, {"method": "r²SCAN+rVV10, roughly, in the small cell", "above_the_lowest_eV": 1.34, "net_spin_μB": 0, "structure": "One W lies 0.47 Å along the normal and 1.07 Å sideways from a site of W, with 4 Se at 2.44 (×2), 2.73 and 2.96 Å, 5 W at 2.45, 2.62 (×2), 3.36 and 3.59 Å and 3 S at 2.54, 2.75 and 3.20 Å. From it, that site's other neighbours are 1 S at 4.42 Å. One W lies 1.08 Å along the normal and 1.04 Å sideways from a site of W, with 4 S at 2.29, 2.31, 2.53 and 2.73 Å, 4 W at 2.45, 2.67, 2.90 and 3.44 Å and 1 Se at 2.56 Å. The sheet bends by 0.1 Å across the cell."}, {"method": "r²SCAN+rVV10, roughly, in the small cell", "above_the_lowest_eV": 1.99, "net_spin_μB": 2, "structure": "One W lies 0.22 Å from the sheet's middle plane, in a hollow, with 3 S at 2.39, 2.41 and 2.48 Å, 6 W at 2.41, 2.44 (×2), 3.70, 3.78 and 3.88 Å and 3 Se at 2.53, 2.58 and 2.60 Å. Of the host's atoms, these have drawn together: W–W from 3.23 to 2.71 Å, W–W from 3.23 to 2.80 Å, W–W from 3.23 to 2.81 Å, W–W from 3.23 to 2.83 Å and W–W from 3.23 to 2.84 Å, among others. Of the host's atoms, these have drawn apart: S–W from 2.41 to 3.24 Å."}], "the_same_neutral_atoms_as_another_defect": {"lower_by_eV": {"HSE06": 2.02, "r²SCAN+rVV10": 1.97}, "method": "HSE06", "net_spin_μB": 0, "structure": "One Se lies 2.18 Å outwards and 0.38 Å sideways from a site of Se, with 1 W at 2.28 Å. From it, that site's other neighbours are 3 W at 4.03 and 4.52 (×2) Å. One W lies 0.17 Å outwards and 0.69 Å sideways from a site of Se, with 5 Se at 2.28, 2.59 (×2) and 3.29 (×2) Å and 4 W at 2.59 (×2), 2.98 and 3.53 Å."}, "run_times": ["r²SCAN+rVV10 single point in our DFT code (48 atoms): 16 s on 4 vCPUs (AMD EPYC).", "r²SCAN+rVV10 rough relaxations of the search, up to eight in turn, in our DFT code, 18 runs (49 atoms): 151 to 2,254 s each on 4 vCPUs (AMD EPYC, Intel Xeon).", "relaxations with a learned potential, and not DFT (49 atoms): 7 s on one shared H100.", "relaxations with the learned potential PET-MAD, and not DFT (49 atoms): 305 s on 16 vCPUs (AMD EPYC).", "r²SCAN+rVV10 single point in our DFT code, 7 runs (108 to 109 atoms): 33 to 186 s each on 16 vCPUs (AMD EPYC, Intel Xeon).", "r²SCAN+rVV10 relaxation in our DFT code, 10 runs (109 atoms): 46 to 250 s each on 16 vCPUs (AMD EPYC, Intel Xeon).", "HSE06 single point in our DFT code (108 atoms): 14 s on one H200.", "HSE06 relaxation in our DFT code, 4 runs (109 atoms): 11 to 22 s each on one H200.", "HSE06 relaxation in our DFT code, 4 runs (109 atoms): 186 to 447 s each on 16 vCPUs (AMD EPYC, Intel Xeon).", "HSE06 relaxation in our DFT code, 2 runs (109 atoms): 16 to 26 s each on one H100.", "r²SCAN+rVV10 search for a lower electronic state in our DFT code, 7 runs (109 atoms): 216 to 965 s each on 16 vCPUs (AMD EPYC, Intel Xeon).", "HSE06 search for a lower electronic state in our DFT code, 3 runs (109 atoms): 38 to 48 s each on one H200.", "screened hybrid single point in our DFT code (108 atoms): 34 s on one H200.", "screened hybrid single point with a search for a lower electronic state in our DFT code, 3 runs (109 atoms): 34 to 108 s each on one H200.", "rev-vdW-DF2 single point in our DFT code (108 atoms): 26 s on 16 vCPUs (AMD EPYC).", "rev-vdW-DF2 relaxation with a search for a lower electronic state in our DFT code, 5 runs (109 atoms): 54 to 231 s each on 16 vCPUs (AMD EPYC, Intel Xeon).", "r²SCAN+rVV10 spin–orbit single point in our DFT code (108 atoms): 15 s on one H200.", "r²SCAN+rVV10 spin–orbit single point with a search for a lower electronic state in our DFT code, 3 runs (109 atoms): 16 to 32 s each on one H200.", "HSE06 search for a lower electronic state in our DFT code (109 atoms): 58 s on one H100.", "HSE06 search for a lower electronic state in our DFT code, 2 runs (109 atoms): 1,257 to 3,105 s each on 32 vCPUs (AMD EPYC 9755, Intel Xeon).", "screened hybrid single point with a search for a lower electronic state in our DFT code, 2 runs (109 atoms): 1,887 to 2,519 s each on 32 vCPUs (Intel Xeon).", "r²SCAN+rVV10 spin–orbit single point with a search for a lower electronic state in our DFT code, 2 runs (109 atoms): 286 to 556 s each on 32 vCPUs (AMD EPYC, Intel Xeon)."]}